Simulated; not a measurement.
{"formula": "CaMg3Rh2", "space_group": "P6/mmm", "property": "optical response and colour of a metal", "method": {"name": "r²SCAN", "program": "dft", "known_error": "In our tests on 21 metals, its reflectance near 633 nm missed the measured one by 4 percentage points in the median, but by 19 to 28 in copper, TiN and AuAl₂, and in an earlier test by 38 in VN."}, "notes": ["The spectrum is that of independent particles, without local fields or spin–orbit coupling. The free electrons' damping isn't calculated, but taken as 0.1 eV. The transitions between bands are smeared by 0.1 eV, and their lifetimes, which would smooth peaks and dips, are left out.", "A reflectance is a flat surface's at normal incidence, and the colour is that of its mirror reflection in daylight. They and ε are means over polarisations. The film is free-standing and has that mean ε, and the sunlight is AM1.5G. The sphere is far smaller than the wavelength, and a value for a range is a mean over photon energy. The dip is the lowest clear local minimum from 390 to 750 nm, and its place is only rough.", "The lowest plasmon is taken as the first energy at which ε₁ rises through zero with an ε₂ under 2, or under 5 if that zero is sharp. The strongest peak of energy loss can lie far higher."], "structure": {"cell": {"a": 9.859, "c": 4.248}, "sites": [["Ca", "1a", 0, 0, 0], ["Ca", "2d", "1/3", "2/3", 0.5], ["Mg", "3f", 0.5, 0, 0], ["Mg", "6k", 0.2908, 0, 0.5], ["Rh", "6l", 0.1828, 0.3656, 0]], "relaxed_in": "r²SCAN", "starting_structure": "a calculated one from the Alexandria database"}, "values": {"unscreened_plasma_energy_of_free_electrons_eV": 4.08, "least_unscreened_plasma_energy_over_polarisations_eV": 3.0, "polarisation_of_plasmon_and_onset": "along c", "lowest_plasmon_eV": 6.46, "interband_onset_eV": null, "reflectance_percent": {"450 nm": 50, "550 nm": 51, "633 nm": 52, "650 nm": 53}, "permittivity_at_633_nm": {"ε1": -3.4, "ε2": 12}, "dip_in_reflectance": {"wavelength_nm": 420, "reflectance_percent": 48}, "interband_ε2": {"0.5 eV": 28, "0.75 eV": 45, "1 eV": 34, "1.25 eV": 16, "1.5 eV": 17, "2 eV": 12, "3 eV": 9.9, "5 eV": 2.9}, "plasmonic_quality_−ε1/ε2_at_633_nm": 0.28, "colour_CIELAB": {"L*": 77, "a*": 1, "b*": 1, "C*": 2}, "sunlight_absorbed_by_an_opaque_piece_percent": 39, "daylight_through_a_10_nm_film_percent": 35, "width_of_hyperbolic_range_eV": 0.0, "absorption_of_a_small_sphere_in_water_um2_per_um3": {"400 to 700 nm": 23, "700 to 1350 nm": 6.7}, "mean_interband_ε2_from_800_to_2500_nm": 29}, "ground_state": {"method": "r²SCAN", "program": "dft", "energy_above_hull_meV_per_atom": 49, "magnetic_order": "none"}, "notes_on_the_results": {"notes": ["The free electrons' plasma energy is 4.08 eV (3.0 across c and 5.6 along c). The plasmon is given for light polarised along c, where the crystal conducts best. With the transitions between bands, the lowest plasmon lies at 6.46 eV, where that polarisation's ε₁ rises through zero and ε₂, with the free electrons' part, is 1.7. By axis, the lowest plasmons are: none under 8 eV (a zero at 0.51 eV is too damped) across c and 6.46 eV along c.", "Up to 8 eV, the mean ε₂ of the transitions between bands has local peaks of 48 at 0.8 eV and 2.6 at 7.4 eV. For light polarised along c, the ε₂ of the transitions between bands is already over 1 at 0.3 eV, the lowest energy that is looked at, so no onset is given. A clear window, in which it stays under 1 just above the plasmon, is looked for only where the plasmon lies under 5 eV.", "At 633 nm, depending on the polarisation, it reflects 50% across c and 57% along c, a contrast of 6 points by the unrounded values.", "The absorption of a small sphere of it in water has no strong, clear peak between 0.5 and 5 eV, but rises to 178 μm² per μm³ by 5 eV. The sphere's plasmon needs ε₁ near −3.5 and a small ε₂.", "From 0.51 eV to 0.82 eV, ε₁ is negative for one polarisation and positive for another, and that is the widest of several such stretches. But to count as hyperbolic it has to be larger in size than ε₂ in both, and no such range is 0.05 eV wide. Within that stretch it comes nearest at 0.61 eV, where ε is 15 + 49i across c and −107 + 27i along c."]}, "run_times": {"this_property": ["r²SCAN single point with independent-particle optics (18 atoms, 250 k-points, 263 bands, k·p interpolation between the k-points): 7.8 min on 4 vCPUs (Intel Xeon)."]}}